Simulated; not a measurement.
{"formula": "La5Si3", "space_group": "I4/mcm", "property": "relaxed structure and ground state", "method": {"name": "revPBE+D3", "program": "dft", "in_general": "The crystal is relaxed with density functional theory in a plane-wave PAW code, using revPBE+D3, with spin. That is revPBE, a GGA functional, with the D3(BJ) correction for dispersion forces. DFT starts from a learned potential's guess (PET-MAD or PET-OMat) where that lies near the starting structure, and from the starting structure too where the guess goes far. A few collinear magnetic orders are tried wherever a moment survives, and the relaxation keeps the starting symmetry unless such an order lowers it. All this is at 0 K, for perfectly ordered crystals, without zero-point energy, spin–orbit coupling or a Hubbard U."}, "structure": {"cell": {"a": 7.892, "c": 13.486}, "sites": [["La", "4c", 0, 0, 0], ["La", "16l", 0.1786, 0.6786, 0.1493], ["Si", "4a", 0, 0, 0.25], ["Si", "8h", 0.3869, 0.8869, 0]], "relaxed_in": "revPBE+D3", "starting_structure": "a measured one from the Crystallography Open Database", "before_relaxation": {"space_group": "I4/mcm", "cell": {"a": 7.976, "c": 14.107}, "sites": [["La", "4c", 0, 0, 0], ["La", "16l", 0.1769, 0.6769, 0.1466], ["Si", "4a", 0, 0, 0.25], ["Si", "8h", 0.3865, 0.8865, 0]]}}, "values": {"volume_Å3_per_atom": 26.25, "density_g_per_cm3": 6.16, "formation_energy_eV_per_atom": -0.655, "band_gap_eV": 0.0, "magnetic_order": "none"}, "measured": ["Measured at an unlisted temperature: a = 7.976 Å and c = 14.107 Å (Gout et al., Journal of Alloys and Compounds 338, 153, 2002; COD 1531377). The relaxed volume is 6.4% smaller. In the measured cell, the relaxed fractional coordinates put every atom within 0.05 Å of its measured place."], "notes_on_the_results": {"notes": ["Relaxed La₅Si₃: space group I4/mcm, 16 atoms in the primitive cell, 26.25 Å³ per atom, 6.16 g/cm³", "Neighbours: La1 has 6 Si (4 at 3.18 and 2 at 3.37 Å) and 8 La at 3.53 Å. La2 has 5 Si (1 at 3.08, 2 at 3.10 and 2 at 3.20 Å) and 11 La (1 at 3.15 and 10 at 3.53 to 4.10 Å). Si1 has 10 La (8 at 3.20 and 2 at 3.37 Å). Si2 has 1 Si at 2.52 Å and 8 La (2 at 3.08, 4 at 3.10 and 2 at 3.18 Å).", "Formation energy: −0.655 eV per atom, from double hcp La (space group P6_3/mmc) and Si (space group Fd-3m).", "Magnetism: no moments. No lower state came from starting with parallel or opposed spins.", "Band gap (revPBE+D3): none, so it is a metal. The density of states at the Fermi level, averaged over about 0.1 eV, is 0.94 per eV per atom."]}, "run_times": {"this_calculation": ["revPBE+D3 single point, 9 runs (16 atoms): from 6 s (75 k-points, light settings) to 35 s (75 k-points, spin-polarised, light settings) on 4 vCPUs, summing to 3.1 min.", "revPBE+D3 single point, 2 runs (spin-polarised, light settings): 15 s (32 atoms, 64 k-points) and 23 s (16 atoms, 75 k-points) on 16 vCPUs.", "revPBE+D3 relaxation (16 atoms, 5×5×5 k-mesh, 6 steps): 11 s on 16 vCPUs (AMD EPYC).", "revPBE+D3 single point with band energies (16 atoms, 5×5×5 k-mesh, bands at 70 k-points): 10 s on 16 vCPUs (AMD EPYC).", "s-dftd3, D3 dispersion energies at several volumes (16 atoms): 2 s on 4 vCPUs (AMD EPYC).", "Together these used 28 vCPU-minutes."]}}